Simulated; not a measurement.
{"formula": "TlAgScBr6", "space_group": "C2", "property": "magnetic ground state among collinear orders", "method": {"name": "r²SCAN+rVV10", "program": "dft", "known_error": "On insulators without a U in our tests, it told rightly whether a magnet has a net moment or is an antiferromagnet in 124 of 135, missed measured ordered moments by 0.4 μB on average, and gave an order to 9 of 22 that really have none. Its competing phases and elements may have used any of our builds. Put on one zero, their energies agreed within 0.13 meV per atom in nine of ten, but about one magnetic run in fifty ended in another state."}, "notes": ["The moments are spins alone, and a site's is that within a sphere whose radius is about 0.4 of its atom's shortest bond.", "A label such as Br1 counts that element's sites, in the structure's order.", "The values with spin–orbit coupling rest on a further run, with no atom moved and the spins started along c. All the others leave it out."], "caution": "Some of these results are doubtful; see the notes after them.", "structure": {"cell": {"a": 7.268, "b": 11.645, "c": 6.813, "beta": 94.7}, "sites": [["Tl", "2a", 0, 0, 0], ["Ag", "2b", 0, 0.3236, 0.5], ["Sc", "2b", 0, 0.6678, 0.5], ["Br", "4c", 0.1245, 0.4907, 0.7321], ["Br", "4c", 0.1741, 0.8041, 0.7495], ["Br", "4c", 0.2001, 0.1684, 0.7035]], "relaxed_in": "r²SCAN+rVV10", "starting_structure": "a calculated one from the Alexandria database"}, "values": {"magnetic_order": "antiferromagnetic", "kind_of_order_is_decided_in_this_method": true, "net_moment_μB_per_formula_unit": 0.0, "site_moments_μB": {"Ag": [0.26, -0.26], "Br1": [0.11, -0.11], "Br3": [0.09, -0.09]}, "with_spin_orbit": {"sizes_of_spin_moments_μB": {"Ag": 0.25}}, "without_it_on_the_same_k_points": {"sizes_of_spin_moments_μB": {"Ag": 0.25}}, "list_of_orders": [{"order": "the ground state's order (spins opposed in all of the Ag–Ag pairs at 6.84 Å and none at 6.86 Å)", "energy_meV_per_magnetic_atom": -14.3}, {"order": "spins opposed in none of the Ag–Ag pairs at 6.84 Å and half at 6.86 Å", "energy_meV_per_magnetic_atom": -11.8}, {"order": "spins opposed in all of the Ag–Ag pairs at 6.84 Å and all at 6.86 Å", "energy_meV_per_magnetic_atom": -10.4}, {"order": "parallel spins", "energy_meV_per_magnetic_atom": 0}]}, "ground_state": {"method": "r²SCAN+rVV10", "program": "dft", "energy_above_hull_meV_per_atom": 63}, "notes_on_the_results": {"notes": ["By their coarse meshes of k-points, the list's energies can be several meV off.", "Spins are opposed in all of the Ag–Ag pairs at 6.81 Å and in none at 6.86 Å. The spins form alternating (001) layers, 6.8 Å apart.", "This is the lowest state found from seven collinear starts. The list's distances and energies, per Ag, are from rougher runs with fewer k-points, on the structure relaxed from parallel spins. With the two compared states relaxed and with the full k-points, this state lies 15.8 meV per Ag below parallel spins. The list leaves out further states, from +1.3 up.", "In r²SCAN+rVV10, a gap as narrow as this crystal's is often half the real one, or less."]}}